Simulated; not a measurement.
{"title": "A matched pair for the selective deposition of HfO₂: HfI₄, with BuSH as the inhibitor, on W(110) and on Si₃N₄", "precursor": "HfI₄ [hafnium tetraiodide]", "inhibitor": "BuSH [butanethiol]", "co-reactant": "H₂O [water]", "series": ["Selective deposition: each precursor, after BuSH [butanethiol], on two surfaces. The first is bare W(110), and the second is amorphous Si₃N₄ with 4.3 NH₂ and 4.3 NH per nm²", "Selective deposition: HfI₄ [hafnium tetraiodide], after each inhibitor, on two surfaces. The first is bare W(110), and the second is amorphous Si₃N₄ with 4.3 NH₂ and 4.3 NH per nm²"], "method": "Plane-wave PAW DFT, on periodic slabs. Learned potentials quenched any glass and proposed the poses and paths, and r²SCAN+rVV10 refined the lowest, so it gives the structures, bond lengths and charges. The other functionals' energies are single points on those structures, with hybrids only where the slab has a gap. A lower pose or path may exist, and only a few sorts of first reaction were searched. On a layer those were up to three sorts at what is left of the surface, and one attack on the inhibitor.", "known_errors": "Such calculations failed our test of whether they predict a measured selectivity. A kinetic rule, which we fixed beforehand, turned their energies into a call of growth on one surface, on the other, or with no selectivity. It was right for 22 of 50 published cases (44%), where always saying “no selectivity” is right for 25. Of the 25 selective cases it got 6 and had 3 backwards, and it called 9 of the other 25 selective. Where all the functionals agreed it was right for 19 of 38. On 24 further cases it got 11, as does that same guess. This tests the slabs, the energies and that rule together, and says nothing of any one energy's accuracy. The simpler comparisons of rates that are given here weren't tested themselves, and neither they nor the methods' agreement should be read as a forecast of whether or where a film grows. Each surface is one small, ideal patch, which is taken to stay as it is. A rate is that of the most reactive site that was found, however scarce, so a face with few such sites can seem as reactive as one with many. Steps, grain boundaries, dirt, later reactions, the precursor's decomposition in the gas and the growth of nuclei are left out, so a ratio of first steps' rates isn't a film's selectivity. This method's transition states missed our check against measurements: r²SCAN+rVV10 put 18 of 19, mostly of small molecules on silicon and metals, lower against the gas than experiments do, and was off by 0.38 eV on average (76% of their mean size, or 3.7 decades in a rate at 250 °C), and rev-vdW-DF2 by 0.30 eV (59%). A second check judged r²SCAN+rVV10's mean errors by pass marks that we fixed beforehand. Its measurements are mostly of small molecules, and its desorptions mostly of weakly bound ones, near 200 K. The 55 free-energy barriers to desorption from metals were 22% off, mostly too high, which passes, but is no better than guessing one value for all (rev-vdW-DF2 was 30% off, mostly too low, and misses). Without Au and Ag r²SCAN+rVV10's error is 32%, which would miss. The 31 on bare oxides and graphite were 18% off, which passes (rev-vdW-DF2 was 29% off, and misses). The 20 prefactors of desorption were 1.5 decades off, mostly too high, which only just passes, but is no better than guessing one value for all. The 16 free-energy barriers to a first reaction on metals were 26% off, mostly too low, which misses (rev-vdW-DF2 was 26% off, mostly too low, and misses). The 14 free-energy barriers to a layer's decomposition on metals were 51% off, mostly too high, which misses, and is no better than guessing one value for all (rev-vdW-DF2 was 50% off, and misses). The worst was four times too high, in a perfect layer that left its fragments no free site, and 3 more layers gave no value. The 10 chances that a precursor reacts at a collision were 4.2 decades off, too high in 8, which misses, and is no better than guessing one value for all (rev-vdW-DF2 was 4.0 decades off, too high in 8, and misses). About half of those references are our estimates from the dose that saturates a face, whereas the calculation is for its best site. The 12 chances that H₂ or CH₄ reacts at a collision with a metal were 1.6 decades off, too high in 12, which passes (rev-vdW-DF2 was 1.0 decades off, too high in 10, and passes). The 43 full layers' densities were 27% off, which misses. On metals the outcome was right for 42 of 43 molecules that react on heating, and 18 of 27 that leave whole, which misses. Another 5 of its slowest cases hadn't ended. No rate was checked for a precursor of Mo, Ru or Hf, on a native oxide, or for any precursor on a layer. The Si₃N₄ slab isn't in its lowest form. The values here count from the slab as it was prepared, unless they say otherwise.", "definitions": "Energies are electronic ones, in eV, with no zero-point term. A binding energy, a top and a reaction energy count from the surface and the molecule apart, and are negative where they lie lower. A reaction's top is its highest saddle, or what stands in for one, and its products may lie higher still. Its barrier is that top above the whole molecule's bound state, as it's given. No barrier was searched between that state and the gas or a path's start, so the desorption barrier is taken as the binding's size. A reaction's values are those of the site where its path was followed, and its product may lie lower at another. A table of the fastest reaction's rates takes each method's own fastest at each temperature. But on a layer each reaction's way in from the gas was followed too, and gives the top where it's the harder step. A layer's loss counts from the intact layer, with any co-reactant apart. It's that of one of the better-held molecules, so a weaker one may go sooner, and the last ones later. A method that has no value for it is given r²SCAN+rVV10's in the fates. Those and the uptakes are a freshly dosed layer's, before any co-reactant. A star marks what is bound to the surface, and ·H a molecule or ligand that has taken up a hydrogen.", "rates": {"about": "Rates are by transition-state theory, from each named method's energies on r²SCAN+rVV10's structures, with a value for each temperature. The spread is the range of the methods' logarithms. rev-vdW-DF2 and optB88-vdW are close kin, so their agreement shows little. Gases are ideal, with their translation, rigid rotation, symmetry number and spin. Calculated vibrations are r²SCAN+rVV10's harmonic ones, of the whole molecule and of the surface's light atoms that it engages. A small imaginary one counts as real, and any under 50 cm⁻¹ is raised to that. Vibrations from the clean face are r²SCAN+rVV10's harmonic ones for the same sort of state without the inhibitor, so they leave out any entropy that crowding takes. Estimated vibrations come from a rule of ours, which turns a gas's rigid motions into soft vibrations and is fitted to calculated ones, so their prefactors are only typical ones. On 919 calculated states, most of them outside that fit, it misses the free energy's thermal part by 12% on average (about 13-fold in a rate at 280 °C), and by far more with bulky ligands, so it's shifted to match a like calculated state where there is one. Every site is taken to cover 0.2 nm², to match the calculated one, to ignore its neighbours and to trap each molecule that strikes it while it's empty. Desorption follows from that by detailed balance. “At once” marks a constant over kT/h, about 10¹³ s⁻¹, where this theory fails and no spread is given. A reaction's rate is how fast an unreacted site is converted for good, if that were its only reaction. A product can fall back until its by-product leaves, or until a further step uses it up, which is assumed to take a second. Only the time that a site spends unreacted is counted, so a rate can exceed that step's. A reaction with no barrier, whose product lies below the bound molecule, is taken straight from the gas, with no wait as that molecule, so its rate is an upper limit. A layer's group that leaves as a molecule counts as lost only once it's in the gas. An H atom that splits off an arriving molecule on a metal is assumed not to return. The rate includes the wait for a molecule, so it can't exceed the collisions, and methods that all reach that limit may still differ on the barrier. Tunnelling, other conformers and a weakly bound molecule's free gliding are left out, so the spread isn't the whole error. These are single steps on an ideal face, and not rates of growth.", "celsius": [150, 250, 350], "pressures_Pa": {"precursor": 10, "inhibitor": 100, "co-reactant": 100}}, "surfaces": {"W(110)": {"is": "bare W(110)", "work_function_eV": {"r²SCAN+rVV10": 4.99}}, "Si₃N₄": {"is": "amorphous Si₃N₄ with 4.3 NH₂ and 4.3 NH per nm²", "note": "This is one patch of 1.2 nm² of one glass, whose sites differ from each other and from other patches'. Its top has tetrahedra that share an edge, which may be unusually reactive.", "slab's_band_edges_from_the_vacuum_eV": {"r²SCAN+rVV10": {"highest_filled": -4.53, "lowest_empty": -0.76}, "HSE06-D3(BJ)": {"highest_filled": -5.15, "lowest_empty": -0.75}}}}, "precursor_on_the_clean_surfaces": {"W(110)": {"cell": "1.13 nm², 64 atoms before the gas, 3×3 k-points and 510 eV", "whole_molecule": {"held_by": "4 bonds between its Hf and the face's W and 8 bonds between its I and the face's W", "shortest_distances_Å": {"its Hf to the face's W": 2.75, "its I to the face's W": 2.88}, "its_most_stretched_bond": "Hf–I, by 20%", "bader_charge_of_the_bound_molecule_e": -0.61, "binding_energy_eV": {"r²SCAN+rVV10": -5.53, "rev-vdW-DF2": -4.93, "optB88-vdW": -4.64, "spread": "0.89 eV (16%)"}, "vibrations": "calculated", "desorption": {"log10_prefactor_per_second_at_250_C": 18.0, "log10_rate_constant_per_second": {"r²SCAN+rVV10": [-46.6, -34.3, -25.9], "rev-vdW-DF2": [-39.4, -28.4, -21.0], "optB88-vdW": [-36.0, -25.7, -18.7], "spread": [10.6, 8.6, 7.2]}}}, "fastest_reaction_by_r²SCAN+rVV10_at_250_C": {"equation": "HfI₄ → HfI₃* + I*", "doubts": ["Some of these results are doubtful; see the notes after them."], "sort": "scission of its Hf–I bond", "lengths_at_its_top_Å": {"Hf–I, parting": 4.06}, "bader_charge_of_the_gas's_atoms_at_its_end_e": -0.66, "reaction_energy_eV": {"r²SCAN+rVV10": -5.5, "rev-vdW-DF2": -4.94, "optB88-vdW": -4.68, "spread": "0.82 eV (15%)"}, "vibrations": "calculated", "log10_prefactor_per_second_at_250_C": 12.3, "notes_on_the_results": {"doubts": ["By r²SCAN+rVV10 at 250 °C its product mostly falls back, so its rate rests on the assumed further step, and would be higher if that is quicker, as when its parts move apart on the metal or one of them desorbs."]}}}, "Si₃N₄": {"cell": "1.16 nm², 105 atoms before the gas, 1×1 k-points and 510 eV", "doubts": ["Some of these results are doubtful; see the notes after them."], "whole_molecule": {"held_by": "1 bond between its Hf and the face's N and 3 hydrogen bonds between its I and the face's H", "shortest_distances_Å": {"its Hf to the face's N": 1.97, "its I to the face's H": 2.56}, "its_most_stretched_bond": "Hf–I, by 9%", "bader_charge_of_the_bound_molecule_e": -0.25, "binding_energy_eV": {"r²SCAN+rVV10": -2.29, "rev-vdW-DF2": -2.05, "optB88-vdW": -2.28, "HSE06-D3(BJ)": -2.91, "ωB97M-V": -2.55, "spread": "0.86 eV (38%)"}, "vibrations": "calculated", "desorption": {"log10_prefactor_per_second_at_250_C": 18.4, "log10_rate_constant_per_second": {"rev-vdW-DF2": [-4.4, 0.0, 2.9], "optB88-vdW": [-7.1, -2.2, 1.1], "HSE06-D3(BJ)": [-14.6, -8.3, -4.0], "ωB97M-V": [-10.3, -4.8, -1.1]}}}, "fastest_reaction_by_r²SCAN+rVV10_at_250_C": {"equation": "N–H* + HfI₄ → N–HfI₃* + HI", "sort": "exchange of its I with the face's N–H", "lengths_at_its_top_Å": {"N–H, parting": 1.02, "Hf–I, parting": 3.71, "Hf–N, forming": 2.33}, "reaction_energy_with_the_by_product_in_the_gas_eV": {"r²SCAN+rVV10": -1.03, "rev-vdW-DF2": -0.84, "optB88-vdW": -0.98, "HSE06-D3(BJ)": -1.37, "ωB97M-V": -1.33, "spread": "0.53 eV (51%)"}, "desorption_barrier_of_the_by_product_eV": {"r²SCAN+rVV10": 1.01, "rev-vdW-DF2": 0.91, "optB88-vdW": 0.98, "HSE06-D3(BJ)": 1.17, "ωB97M-V": 0.97, "spread": "0.26 eV (26%)"}, "vibrations": "calculated", "log10_prefactor_per_second_at_250_C": 11.8, "notes_on_the_results": {"doubts": ["Bonds other than its own changed too, and the energies include that.", "At its path's end the HI has given its proton to another atom, so its desorption energy includes its forming again."]}}, "other_reactions": [{"equation": "HfI₄ → HfI₃* + I*", "doubts": ["Some of these results are doubtful; see the notes after them."], "r²SCAN+rVV10": {"reaction_energy_eV": -2.17}, "notes_on_the_results": {"doubts": ["Its saddle is very loose, or another motion's."]}}], "notes_on_the_results": {"doubts": ["One of the face's protons moved to, or well towards, another atom under the bound molecule. The binding includes that, and no barrier to it was searched for."]}}}, "inhibitor_on_the_clean_surfaces": {"W(110)": {"cell": "1.13 nm², 64 atoms before the gas, 3×3 k-points and 510 eV", "whole_molecule": {"held_by": "2 bonds between its S and the face's W", "shortest_distances_Å": {"its S to the face's W": 2.42}, "bader_charge_of_the_bound_molecule_e": -0.22, "binding_energy_eV": {"r²SCAN+rVV10": -2.16, "rev-vdW-DF2": -1.87, "optB88-vdW": -1.83, "spread": "0.33 eV (15%)"}, "vibrations": "calculated", "desorption": {"log10_prefactor_per_second_at_250_C": 18.3, "log10_rate_constant_per_second": {"r²SCAN+rVV10": [-6.5, -1.8, 1.4], "rev-vdW-DF2": [-3.0, 1.1, 3.8], "optB88-vdW": [-2.5, 1.5, 4.2], "spread": [4.0, 3.3, 2.8]}}}, "fastest_reaction_by_r²SCAN+rVV10_at_250_C": {"equation": "BuSH → SBu* + H*, by S–H scission", "doubts": ["Some of these results are doubtful; see the notes after them."], "sort": "scission of its S–H bond", "bader_charge_of_the_gas's_atoms_at_its_end_e": -1.09, "vibrations": "calculated", "notes_on_the_results": {"doubts": ["No barrier was found on the path to its product, so its rate is an upper limit."]}}, "other_reactions": [{"equation": "BuSH → C₄H₉* + S* + H*, in which further bonds part too", "doubts": ["Some of these results are doubtful; see the notes after them."], "notes_on_the_results": {"doubts": ["Bonds other than its own changed too, and the energies include that.", "A path with a saddle 0.62 eV lower was passed over, for its poorer product or its other stages.", "Its reaction energy is that of a lower form of the product, to which no way was calculated."]}}]}, "Si₃N₄": {"cell": "1.16 nm², 105 atoms before the gas, 1×1 k-points and 510 eV", "whole_molecule": {"held_by": "1 hydrogen bond between its H and the face's N and 1 hydrogen bond between its S and the face's H", "shortest_distances_Å": {"its H to the face's N": 2.03, "its S to the face's H": 2.5}, "bader_charge_of_the_bound_molecule_e": -0.04, "binding_energy_eV": {"r²SCAN+rVV10": -0.77, "rev-vdW-DF2": -0.71, "optB88-vdW": -0.87, "HSE06-D3(BJ)": -0.88, "ωB97M-V": -0.77, "spread": "0.17 eV (22%)"}, "vibrations": "calculated", "desorption": {"log10_prefactor_per_second_at_250_C": 17.4, "log10_rate_constant_per_second": {"r²SCAN+rVV10": [9.4, 10.9, 11.9], "rev-vdW-DF2": [10.1, 11.5, 12.4], "optB88-vdW": [8.2, 9.9, 11.1], "HSE06-D3(BJ)": [8.0, 9.8, 11.0], "ωB97M-V": [9.4, 10.9, 11.9], "spread": [2.1, 1.7, 1.4]}}}, "fastest_reaction_by_r²SCAN+rVV10_at_250_C": {"equation": "NH₂* + BuSH → SBu* + NH₃", "sort": "condensation of its S–H with the face's N–H group", "lengths_at_its_top_Å": {"S–H, parting": 2.42, "H–N, forming": 1.02, "Si–S, forming": 2.84}, "reaction_energy_with_the_by_product_in_the_gas_eV": {"r²SCAN+rVV10": -0.19, "rev-vdW-DF2": -0.22, "optB88-vdW": -0.29, "HSE06-D3(BJ)": -0.34, "ωB97M-V": -0.2, "spread": "0.15 eV (79%)"}, "the_same_with_the_product_settled_to_a_lower_form_which_the_rates_do_not_use_eV": {"r²SCAN+rVV10": -0.32, "rev-vdW-DF2": -0.33, "optB88-vdW": -0.42, "HSE06-D3(BJ)": -0.46, "ωB97M-V": -0.36, "spread": "0.14 eV (44%)"}, "desorption_barrier_of_the_by_product_eV": {"r²SCAN+rVV10": 0.54, "rev-vdW-DF2": 0.51, "optB88-vdW": 0.57, "HSE06-D3(BJ)": 0.56, "ωB97M-V": 0.55, "spread": "0.06 eV (11%)"}, "vibrations": "calculated", "log10_prefactor_per_second_at_250_C": 11.6}, "other_reactions": [{"equation": "BuSH → SBu* + H*, by S–H scission, opening one of the face's Si–N bonds", "notes_on_the_results": {"doubts": ["At 250 °C its product mostly falls back."]}}]}}, "inhibitor_layers": {"W(110)": {"form": "a layer of C₄H₉S from BuSH, held by S–W bonds (BuSH → C₄H₉S* + ½ H₂)", "molecules_in_the_cell": 9, "molecules_per_nm2": 6.1, "height_Å": 8.1, "bonds_to_the_face": {"S–W": {"for_each_molecule": 2.9, "mean_Å": 2.48}}, "share_of_the_face_hidden_from_above": 0.99, "widest_opening_from_above_Å": 0.4, "widest_opening_with_one_missing_Å": 3.0, "energy_of_adding_the_first_eV": {"r²SCAN+rVV10": -2.84, "rev-vdW-DF2": -2.58, "optB88-vdW": -2.56, "spread": "0.28 eV (10%)"}, "loss_by_heat": {"equation": "C₄H₉S* → C₄H₉* + S*", "doubts": ["Some of these results are doubtful; see the notes after them."], "vibrations": "calculated and estimated", "notes_on_the_results": {"doubts": ["By r²SCAN+rVV10 at 250 °C its product mostly falls back, so its rate of crossing is an upper limit on its decomposing by this path.", "In C₄H₉S* → C₄H₉* + S* nothing was followed to the gas. Its products were reached by no joined path, and may still lie far above their lowest places. So the molecule may decompose nearly as fast as it crosses that top.", "Its reaction energy is that of a lower form of the product, to which no way was calculated.", "The layer is crowded, in that its weakest molecule gains 0.6 eV less than a lone one in r²SCAN+rVV10. Any one molecule's loss can relieve that, so a fast loss may only thin the layer."]}}, "loss_by_H₂O": {"equation": "C₄H₉S* + H₂O → BuSH + OH*", "doubts": ["Some of these results are doubtful; see the notes after them."], "note": "In r²SCAN+rVV10 its top is crossed far faster than this, and the rate is set by the escape of what leaves.", "vibrations": "calculated", "notes_on_the_results": {"doubts": ["This is of H₂O's binding. The face has rearranged under the bound molecule, in that 1 of its W–S bonds parted. The binding includes that, and no barrier to it was searched for.", "The layer is crowded, in that its weakest molecule gains 0.6 eV less than a lone one in r²SCAN+rVV10. Any one molecule's loss can relieve that, so a fast loss may only thin the layer."]}}}, "Si₃N₄": {"height_Å": 4.0, "bonds_to_the_face": {"S–Si": {"for_each_molecule": 1.0, "mean_Å": 2.16}}, "share_of_the_face_hidden_from_above": 0.75, "widest_opening_with_one_missing_Å": 5.9, "face's_protons_left_in_the_cell": {"N–H": 9}, "energy_of_adding_the_first_eV": {"r²SCAN+rVV10": -0.42, "rev-vdW-DF2": -0.42, "optB88-vdW": -0.54, "HSE06-D3(BJ)": -0.61, "ωB97M-V": -0.45, "spread": "0.19 eV (45%)"}, "notes_on_the_results": {"doubts": ["By r²SCAN+rVV10 this form wouldn't be taken up in 100 s at 100 Pa and then stay for a second, between 100 and 300 °C, so the layer may not form."]}}}, "precursor_on_a_full_layer": {"W(110)": {"note": "These take the layer as given, though r²SCAN+rVV10 doesn't show it to stay at 150 or 250 or 350 °C.", "cell": "1.48 nm², with 210 atoms in the slab and its layer, 2×2 k-points and a cutoff of 510 eV", "whole_molecule": {"held_by": "no bond or hydrogen bond, going by distances", "shortest_distances_Å": {"its Hf to an inhibitor's H": 3.41}, "height_of_its_Hf_above_the_undisturbed_layer's_highest_heavy_atom_Å": 4.1, "bader_charge_of_the_bound_molecule_e": -0.12, "binding_energy_eV": {"r²SCAN+rVV10": -0.44, "rev-vdW-DF2": -0.4, "optB88-vdW": -0.58, "spread": "0.18 eV (41%)"}, "vibrations": "estimated", "desorption": {"log10_rate_constant_per_second": {"r²SCAN+rVV10": ["at once", "at once", "at once"], "rev-vdW-DF2": ["at once", "at once", "at once"], "optB88-vdW": [12.2, "at once", "at once"]}}}}, "Si₃N₄": "It wasn't calculated, since this layer isn't shown to stay at any of these temperatures, by any of the methods."}, "precursor_on_a_layer_with_one_molecule_missing": {"W(110)": {"note": "These take the layer as given, though r²SCAN+rVV10 doesn't show it to stay at 150 or 250 or 350 °C.", "cell": "1.48 nm², with 196 atoms in the slab and its layer, 2×2 k-points and a cutoff of 510 eV", "whole_molecule": {"held_by": "no bond or hydrogen bond, going by distances", "shortest_distances_Å": {"its I to an inhibitor's H": 3.11}, "height_of_its_Hf_above_the_undisturbed_layer's_highest_heavy_atom_Å": 3.0, "bader_charge_of_the_bound_molecule_e": -0.13, "binding_energy_eV": {"r²SCAN+rVV10": -0.55, "rev-vdW-DF2": -0.5, "optB88-vdW": -0.73, "spread": "0.23 eV (42%)"}, "vibrations": "estimated", "desorption": {"log10_rate_constant_per_second": {"r²SCAN+rVV10": [12.6, "at once", "at once"], "rev-vdW-DF2": ["at once", "at once", "at once"], "optB88-vdW": [10.5, 11.9, 12.8]}}}, "notes_on_the_results": {"doubts": ["The search met a form of the layer that lies 0.20 eV below the one that it was given, and its energies count from that."]}}, "Si₃N₄": "It wasn't calculated, since this layer isn't shown to stay at any of these temperatures, by any of the methods."}, "comparison": {"about": "These are calculated steps on ideal slabs, and no forecast of whether or where a film grows, even where the methods agree. A rule that we built on such steps called 22 of 50 published cases of selective deposition rightly (44%), where always saying “no selectivity” gets 25. What follows comes from the same states as the rates above. The precursor's uptake is how often an empty site gains it for at least a second. Where the bound molecule stays that long, every collision is assumed to count, less any that a calculated saddle before that state turns back. Otherwise it's the collisions times the chance of its likeliest reaction that leaves its central atom there. It has a range where a product can fall back or carry that atom off, or where the whole molecule, if it ignored its neighbours, would fill most sites but leaves within a second, as the further step that uses that state up takes a second or no time. Where r²SCAN+rVV10 has a by-product leave within that second, its calculated exit is the further step, and gives no range. By our own criterion the inhibitor stays where a lone molecule takes the layer's form within 100 s at 100 Pa, and then can't return to the gas within a second. A form that loses an H to a metal, or an acidic one to a bare metallic nitride's N or a metal's adsorbed O (whose hop to the metal is assumed), stays instead unless it's over 0.2 eV uphill in free energy, with that H adsorbed or gone as H₂ at 0.1 Pa, and always where we lack the H's energy. The layer is then taken to be complete, unless heat removes one of its molecules, or takes one over the top of a scission on a metal (other than a β hydrogen's), within a second, which may only thin it, and the precursor then has no rate. Nor has it where a form that wouldn't last crosses such a top, or loses one of two fragments other than H, sooner than it returns to the gas. Otherwise, where no form stays the surface is taken to be clean, though a few molecules may still break there, and where only another form does, whose layer wasn't calculated, the precursor has no rate. A layer is full by our own cut-off on what a further molecule gains, and a missing molecule's site is as it was before the inhibitor came. Further bonds, cross-links and reactions of a molecule's leftover ligands are left out, and only a few sorts of loss were searched. A form that has given off a by-product is assumed not to return, though on a hydroxylated oxide it might, by taking a neighbouring OH's proton.", "the_inhibitor's_fate": {"W(110)": {"r²SCAN+rVV10": ["thins or decomposes", "thins or decomposes", "thins or decomposes"], "rev-vdW-DF2": ["thins or decomposes", "thins or decomposes", "thins or decomposes"], "optB88-vdW": ["thins or decomposes", "thins or decomposes", "thins or decomposes"]}, "Si₃N₄": {"r²SCAN+rVV10": ["reacts too slowly to stay", "reacts too slowly to stay", "reacts too slowly to stay"], "rev-vdW-DF2": ["reacts too slowly to stay", "reacts too slowly to stay", "reacts too slowly to stay"], "optB88-vdW": ["reacts too slowly to stay", "reacts too slowly to stay", "reacts too slowly to stay"], "HSE06-D3(BJ)": ["reacts too slowly to stay", "reacts too slowly to stay", "reacts too slowly to stay"], "ωB97M-V": ["reacts too slowly to stay", "reacts too slowly to stay", "reacts too slowly to stay"]}}, "log10_of_the_precursor's_uptake_on_W(110)_over_that_on_Si₃N₄": {"without the inhibitor": {"r²SCAN+rVV10": [0.0, 0.0, 0.0], "rev-vdW-DF2": [0.0, 0.0, 0.0], "optB88-vdW": [0.0, 0.0, 0.0], "spread": [0.0, 0.0, 0.0]}}, "at_250_C": {"without the inhibitor": "By r²SCAN+rVV10, on W(110) the precursor binds by 5.5 eV and stays, and is assumed to be taken up at every collision, which is an upper limit, as any barrier on its way in is left out. On Si₃N₄ the precursor binds by 2.3 eV and stays, and is assumed to be taken up at every collision, which is an upper limit, as any barrier on its way in is left out. Its calculated uptake is within tenfold on the two by all 3 methods. It's over 1 s⁻¹ on both by all 3 methods."}}, "run_times": {"about": "Measured hours of all the calculations that this pair draws on, most of which other records share. A card is a GPU.", "programs": ["dft", "dft", "PET-MAD-S 1.6.0", "dft-python", "simple-dftd3 1.7"], "r²SCAN+rVV10": {"core_hours": 1378.78}, "rev-vdW-DF2": {"core_hours": 232.73}, "optB88-vdW": {"core_hours": 225.2}, "HSE06-D3(BJ)": {"core_hours": 0.23, "card_hours": 0.12}, "ωB97M-V": {"core_hours": 0.66, "card_hours": 0.22}, "searches, and other runs": {"core_hours": 595.19, "card_hours": 0.21}}}